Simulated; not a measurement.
{"formula": "K2Sn2O3", "space_group": "I2_13", "property": "refractive index and optical absorption", "method": {"name": "r²SCAN by independent particles, moved to HSE06's gap, without excitons, local fields, phonons or spin–orbit coupling", "program": "dft", "known_error": "In our tests on 54 crystals with direct gaps over 1.2 eV, it missed the refractive index measured below the gap by 3% on average, while Abbe numbers were about a quarter too high, and absorption near the edge was often only half the measured."}, "notes": ["The onsets share the error of HSE06's gap. In our tests on 31 oxides and halides of Zn, Cd, Ga, In, Ge, Sn or Sb, HSE06's gap was nearly always narrower than the measured one, by 0.55 eV on average.", "The remaining notes are on the crystal's structure and ground state.", "The gap in r²SCAN is typically 20 to 30% too narrow, by our tests."], "caution": "Some of these results are doubtful; see the notes after them.", "structure": {"cell": {"a": 8.362}, "sites": [["K", "8a", 0.0093, 0.0093, 0.0093], ["Sn", "8a", 0.2449, 0.2449, 0.2449], ["O", "12b", 0.2668, 0, 0.25]], "relaxed_in": "r²SCAN", "starting_structure": "a calculated one from the Materials Project"}, "values": {"refractive_index_at_long_wavelengths": 2.13, "electronic_permittivity": 4.54, "refractive_index_at_589_nm": 2.39, "abbe_number": null, "onset_of_direct_absorption_at_1_per_μm_eV": 1.91, "onset_above_band_gap_eV": 0.05, "onset_of_direct_absorption_at_10_per_μm_eV": 3.03, "direct_absorption_at_589_nm_per_μm": 2.8, "efficiency_of_an_ideal_solar_cell_0.5_μm_thick_by_direct_absorption_percent": 23.1}, "ground_state": {"method": "r²SCAN", "program": "dft", "energy_above_hull_meV_per_atom": 0, "magnetic_order": "none"}, "notes_on_the_results": {"notes": ["Every transition is moved up by 0.35 eV, which makes the least direct gap 1.89 eV, as in HSE06. The band gap in HSE06 is 1.86 eV, and without phonons nothing is absorbed between the two.", "The transition across r²SCAN's least direct gap, at H, is allowed: its Kane energy 2|p|²/m is 3.60 eV, as a mean over polarisations. That is summed over the 3 transitions within about 0.03 eV of the lowest.", "Up to 9 eV, the mean ε₂, smoothed, has peaks of 6.5 at 4.4 eV and 2.6 at 7.3 eV.", "Light of 589 nm lies above the direct gap, so the index there is the real part of a complex one, which we haven't tested and which can change fast with the wavelength. The index rises by 0.0330 from 656 to 486 nm, for an Abbe number of 42.2, which doesn't count, since the crystal absorbs at or near those wavelengths.", "Sunlight (AM1.5G) offers 18.1 mA/cm² above the band gap of 1.86 eV, of which a film 500 nm thick on a mirror, with no reflection at its front, absorbs 16.2. With only the radiative loss of a perfect absorber with that gap, a film's efficiency would be 23.1%.", "Spin–orbit coupling, which is left out, narrows the least direct gap by 0.13 eV, and may move the onsets by as much."]}, "run_times": {"this_property": ["HSE06 single point with band energies (14 atoms, 32 k-points, bands at 1 k-point): 31 s on 16 vCPUs (AMD EPYC).", "r²SCAN single point with independent-particle optics, 2 runs (14 atoms, 4×4×4 k-mesh): 10 s (1 k-point for the optics, 24 empty bands) and 75 s (56 empty bands) on 4 vCPUs (AMD EPYC).", "Together these used 14 vCPU-minutes."]}}